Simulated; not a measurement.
{"formula": "Ba3InSn2O9", "space_group": "P-3m1", "property": "magnetocrystalline anisotropy and orbital moments", "method": {"name": "r²SCAN with spin–orbit coupling, by second variation with a local stand-in for r²SCAN's exchange–correlation kernel in the spins' response", "program": "dft", "known_error": "On 20 ferromagnetic metals in our tests, given their measured structures and orders, it had the measured easy direction for 15 and the anisotropy constant within a factor of two for 10, but another order can reverse its sign."}, "notes": ["These values belong to the calculated collinear order, which may well not be the real one, and another order would have others.", "The finest k-mesh has 1,920 points, with 125 empty bands and a smearing of 0.1 eV.", "An element's sites are numbered as they come in the structure.", "The remaining notes are on the crystal's structure and ground state.", "r²SCAN can give a metal moments that are too large, or that the real one lacks, and can choose the wrong order."], "caution": "The crystal's structure or ground state is in some doubt; see the notes after the results.", "structure": {"cell": {"a": 5.895, "c": 7.253}, "sites": [["Ba", "1a", 0, 0, 0], ["Ba", "2d", "1/3", "2/3", 0.3375], ["In", "1b", 0, 0, 0.5], ["Sn", "2d", "1/3", "2/3", 0.8369], ["O", "3e", 0.5, 0, 0], ["O", "6i", 0.1705, 0.8295, 0.6725]], "relaxed_in": "r²SCAN", "starting_structure": "a calculated one from the Alexandria database"}, "values": {"anisotropy_constant_MJ_per_m3": null}, "ground_state": {"method": "r²SCAN", "program": "dft", "energy_above_hull_meV_per_atom": 42, "magnetic_order": "ferromagnetic", "kind_of_order_is_decided_in_this_method": false}, "notes_on_the_results": {"notes": ["None of the figures below is given as a value, since it is an oxide or a halide that comes out as a metal, which is often false and then spoils the anisotropy.", "Spin–orbit coupling is added to the collinear state by second variation. In r²SCAN the spin moments within atomic spheres are O1 0.06, O2 0.13 μB. The net spin moment gives μ₀M = 0.05 T.", "The easy axis comes out as c. Spins at right angles to it, along a, cost 0.0119 meV per magnetic atom more, so K = 0.053 MJ/m³, to within about 0.012 from the k-points and their smearing.", "Orbital moments within atomic spheres, in second variation, with the spins along c and then along a, and positive where parallel to the atom's spin: O2 0.003 and 0.002 μB.", "The remaining notes are on the crystal's structure and ground state.", "The magnetic order is undecided, since a rougher run with opposed spins, which are slight within the atomic spheres, ended near or below parallel spins and wasn't followed up.", "The ground state's Fermi level lies about 0.2 eV below a gap of about 2.1 eV, with 1 hole between them for every 15 atoms. The crystal's carriers and moments are those of holes in its anions' p bands. A functional without exact exchange spreads such holes too far, and so can a hybrid on the same symmetric structure. A real crystal would probably trap them, on single anions or in bonds between two, and not be a magnetic metal."]}, "run_times": {"this_property": ["r²SCAN single point with force-theorem magnetic anisotropy, 2 runs (15 atoms, 240 k-points, spin-polarised): 35 s and 66 s (1,920-point k-mesh for the non-self-consistent bands) on 16 vCPUs (AMD EPYC).", "pymatgen, Ewald sums of magnetic dipoles: 1 s on 4 vCPUs (AMD EPYC).", "Together these used 27 vCPU-minutes."]}}